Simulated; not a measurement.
{"formula": "BaSnF4", "space_group": "P4/nmm", "property": "large polarons", "method": {"name": "r²SCAN+rVV10, by Fröhlich's model and Feynman's solution of it, from the band masses, the Born charges and the vibrations at Γ, with the response to a field in r²SCAN", "program": "dft", "known_error": "In our tests on six simple semiconductors and halides, the electrons' coupling lay within 20% of the value that follows from measurements in five (listed by Devreese, arXiv:cond-mat/0004497) and was half of it in CuCl (whose measured phonon we took from memory), and holes, edges of d or f bands and compounds of Pb, Bi or Po weren't tested."}, "notes": ["Spin–orbit coupling is left out. Where an edge is made of the levels of Sn, other than s levels, it can change that carrier's mass severalfold, and the other values change with the mass.", "Masses are in electron masses, at the polar phonons' energy from each band edge, and α is the Fröhlich coupling. The model leaves out short-range forces, which can trap a carrier whatever its α.", "Here k is in the reciprocal vectors of the cell that is given.", "The remaining notes are on the crystal's structure and ground state.", "The gap of a halide in r²SCAN+rVV10 is typically 25 to 35% too narrow, by our tests."], "structure": {"origin_choice": 2, "cell": {"a": 4.307, "c": 10.823}, "sites": [["Ba", "2c", 0.25, 0.25, 0.1367], ["Sn", "2c", 0.25, 0.25, 0.6199], ["F", "2a", 0.75, 0.25, 0], ["F", "2c", 0.25, 0.25, 0.8116], ["F", "4f", 0.75, 0.25, 0.3186]], "relaxed_in": "r²SCAN+rVV10", "starting_structure": "a calculated one from the Materials Project"}, "values": {"electron_frohlich_coupling": 4.85, "electron_polaron_binding_meV": 207, "electron_polaron_mass_m_e": null, "hole_frohlich_coupling": null, "hole_polaron_binding_meV": null, "hole_polaron_mass_m_e": null, "mean_longitudinal_polar_phonon_meV": 40}, "ground_state": {"method": "r²SCAN+rVV10", "program": "dft", "energy_above_hull_meV_per_atom": 0, "magnetic_order": "none"}, "notes_on_the_results": {"notes": ["ε∞ is 3.10 and ε₀ is 24.6, and 1/ε∞ − 1/ε₀, as a mean over directions, is 0.276. The longitudinal polar modes that screen most lie between 23 and 56 meV.", "Electrons, at M: the conductivity mass is 0.63, and α uses ⟨√m⟩² = 0.89, over 2 bands. Summed over the polar modes, α is 4.85, and with a mean phonon of 40 meV the length √(ħ/2mω) is 10.4 Å. The polaron is bound by 207 meV, and its mass is 4.6. With the band's anisotropy, the coupling adds to the polaron's mass, to first order, as α = 6.62 would in a round band. The bands' mixing, which is left out, would make the polaron heavier. By direction and band, the masses run from about 0.30 to 21 or more, so one mass stands for them only roughly. The polaron's mass counts as no value, since at so strong a coupling it rises steeply with any error in α, and the carrier may trap itself. The conductivity mass and the polaron's mass are unsure, since they depend on how the band is interpolated and averaged between the calculated directions.", "Holes, at a point near k = (0.26, 0.26, 0.5): the conductivity mass is 2.4, and α uses ⟨√m⟩² = 3.5. Summed over the polar modes, α is 9.57, and with a mean phonon of 40 meV the length √(ħ/2mω) is 5.3 Å. The polaron is bound by 499 meV, and its mass is 620. With the band's anisotropy, the coupling adds to the polaron's mass, to first order, as α = 13.99 would in a round band. By direction and band, the masses run from about 1.1 to 110 or more, so one mass stands for them only roughly. The polaron's binding and mass are unsure, since so strongly coupled a carrier may well trap itself and hop, which a large polaron's model doesn't describe. None of these numbers for the holes counts as a value, since in r²SCAN+rVV10 another valley at a point near k = (0.26, 0.26, 0), or a flat stretch of the band, lies within 0.05 eV of their edge, and the model leaves that out.", "Each band within 0.12 eV of an edge is calculated out to 0.4 Å⁻¹ from it, and interpolated smoothly between the calculated directions. The conductivity mass is from the carriers' mean squared speed in those bands, by Boltzmann's weights. Their kT is set to two fifths of the phonons' energy, so that a parabolic band's current would be carried at that energy.", "For the coupling and the range of masses, a band is taken as a parabola in each direction, which understates α and the polaron's mass where it flattens further out. Where it doesn't reach the phonons' energy, the parabola is fitted where it comes nearest to that, and is rough. In the coupling, a split-off band counts by its Boltzmann factor at 300 K, or is left out if it's over 0.04 eV away and flat in some direction. A polaron's mass is the conductivity mass times the factor that Feynman's whole solution gives for the ellipsoid that best fits its band."]}, "run_times": {"this_property": ["r²SCAN+rVV10 finite-difference Γ-point phonons with their ground state (12 atoms, 64 k-points): 2.4 min on 16 vCPUs (AMD EPYC).", "r²SCAN DFPT permittivity and Born charges with their ground state (12 atoms, 64 k-points, 64-point k-mesh for the field's response in a reduced basis): 42 s on 16 vCPUs (AMD EPYC).", "r²SCAN+rVV10 single point with band energies, 3 runs (12 atoms, 64 k-points): from 10 s to 18 s (both of those: bands at 9 k-points) on 4 vCPUs, summing to 39 s.", "r²SCAN+rVV10 single point with band energies (12 atoms, 64 k-points, bands at 91 k-points): 7 s on 16 vCPUs (Intel Xeon).", "Together these used 55 vCPU-minutes."]}}